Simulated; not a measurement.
{"formula": "ThMgSi2", "space_group": "I4_1/amd", "property": "orbital make-up of the electronic states", "method": {"name": "r²SCAN, with Löwdin's projections of the states", "program": "our DFT code", "known_error": "In our tests on 61 crystals, our DFT code and VASP agreed within 0.05 eV on a centre and 1 point on a share nine times in ten, but another choice of orbitals often changes a share by 10 to 60% of itself, and typically moves a centre by 0.1 eV, or by 0.3 for an early metal's d and 0.7 for a metal's p."}, "notes": ["Our DFT code projects the states on free atoms' orbitals, made orthogonal by Löwdin's method, and our own script averages over energy, so counts and shares are approximate.", "A shell's centre is the mean energy of the middle 80% of its filled states, over all its element's atoms, and its marks are the means around their 10% and 90% points. Its count includes its share of the bonds, so a formally empty shell has one too.", "Energies are from the Fermi level, and states are counted down to −12 eV, or −17 for Th 6d and Si 3p. A shell may have gaps between its marks, so its centre is a mean and needn't be a level. Weight in a distant band can pull a mark far out, and the centre too.", "Densities of states are of both spins, and are converged to about 5%, except beside narrow peaks and in dips. Those at the Fermi level are averaged over about 0.1 eV, so beside a steep edge they take in its tail.", "The rest of the states lies in shells that aren't named, such as most elements' outer s, or in no orbital, as between the atoms. Most metals' empty p shells aren't projected on, so their neighbours' counts and shares take in part of that weight.", "The d shell of Th is wide enough to take in part of the neighbours' states, so its weight in the filled states and at the Fermi level can be too high.", "The f shell of Th is empty in the free atom, so its count is mixed in from other states, and its weight in the filled states and at the Fermi level depends much on the projection.", "These states are calculated without spin–orbit coupling, which would split Th 5f and Th 6d."], "values": {"filled_shells": {"Th 6d": {"electrons_per_atom": 3.0, "centre_eV": -2.96, "lower_mark_eV": -8.1, "upper_mark_eV": -0.7}, "Th 5f": {"electrons_per_atom": 0.6, "centre_eV": -1.47, "lower_mark_eV": -5.2, "upper_mark_eV": -0.1}, "Si 3p": {"electrons_per_atom": 3.0, "centre_eV": -3.61, "lower_mark_eV": -7.4, "upper_mark_eV": -1.3}}, "states_at_the_fermi_level_per_eV_per_atom": 0.6, "mean_states_per_eV_per_atom_in_ranges_from_the_fermi_level": {"−1.5 to 0 eV": 0.34, "−0.3 to 0 eV": 0.48, "0 to 0.3 eV": 0.48, "0 to 1.5 eV": 0.69}, "shares_at_the_fermi_level_percent": {"Th 5f": 26, "Si 3p": 25, "Th 6d": 24, "the rest": 25}, "states_at_the_fermi_level_per_eV_per_atom_of_its_element": {"Th 6d": 0.58, "Th 5f": 0.63, "Si 3p": 0.3}}, "structure": {"origin_choice": 2, "cell": {"a": 4.196, "c": 37.532}, "sites": [["Th", "8e", 0, 0.25, 0.296], ["Mg", "8e", 0, 0.25, 0.1251], ["Si", "8e", 0, 0.25, 0.7641], ["Si", "8e", 0, 0.25, 0.8268]], "relaxed_in": "r²SCAN", "starting_structure": "a calculated one, made by putting other elements into a structure from the Materials Project or the Crystallography Open Database and relaxing it with the learned potential PET-OMat"}, "ground_state": {"method": "r²SCAN", "program": "our DFT code", "energy_above_hull_meV_per_atom": 0, "magnetic_order": "none"}, "notes_on_the_results": {"notes": ["Within 1.5 eV of the Fermi level the density of states, per eV and atom and averaged over about 0.1 eV, is highest (1.08) at the upper end of that range. Within 1.5 eV of the Fermi level it is lowest (0.21) at −0.85 eV."]}, "run_times": {"this_property": ["Our DFT code, r²SCAN single point with density of states (16 atoms, 9×9×9 k-mesh, 16×16×16 k-mesh for the density of states): 53 s on 16 vCPUs (AMD EPYC)."]}}